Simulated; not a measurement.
{"formula": "Ba3S4I2", "space_group": "C2/c", "property": "large polarons", "method": {"name": "r²SCAN+rVV10, by Fröhlich's model and Feynman's solution of it, from the band masses, the Born charges and the vibrations at Γ, with the response to a field in r²SCAN", "program": "dft", "known_error": "In our tests on six simple semiconductors and halides, the electrons' coupling lay within 20% of the value that follows from measurements in five (listed by Devreese, arXiv:cond-mat/0004497) and was half of it in CuCl (whose measured phonon we took from memory), and holes, edges of d or f bands and compounds of Pb, Bi or Po weren't tested."}, "notes": ["Spin–orbit coupling is left out. Where an edge is made of the levels of I, other than s levels, it can change that carrier's mass severalfold, and the other values change with the mass.", "Masses are in electron masses, at the polar phonons' energy from each band edge, and α is the Fröhlich coupling. The model leaves out short-range forces, which can trap a carrier whatever its α.", "Here k is in the reciprocal vectors of the cell that is given.", "The remaining notes are on the crystal's structure and ground state.", "The gap in r²SCAN+rVV10 is typically 20 to 30% too narrow, by our tests."], "structure": {"cell": {"a": 14.568, "b": 10.126, "c": 8.216, "beta": 101.91}, "sites": [["Ba", "4e", 0, 0.1776, 0.25], ["Ba", "8f", 0.1725, 0.4114, 0.7408], ["S", "8f", 0.0335, 0.4078, 0.9959], ["S", "8f", 0.2014, 0.2901, 0.4001], ["I", "8f", 0.1328, 0.0983, 0.9239]], "relaxed_in": "r²SCAN+rVV10", "starting_structure": "a calculated one from the Open Quantum Materials Database"}, "values": {"electron_frohlich_coupling": null, "electron_polaron_binding_meV": null, "electron_polaron_mass_m_e": null, "hole_frohlich_coupling": 5.0, "hole_polaron_binding_meV": 102, "hole_polaron_mass_m_e": null, "mean_longitudinal_polar_phonon_meV": 19}, "ground_state": {"method": "r²SCAN+rVV10", "program": "dft", "energy_above_hull_meV_per_atom": 0, "magnetic_order": "none"}, "notes_on_the_results": {"notes": ["ε∞ is 4.45 and ε₀ is 8.81, and 1/ε∞ − 1/ε₀, as a mean over directions, is 0.111. The longitudinal polar modes that screen most lie between 8 and 26 meV. One mean stands for them only roughly.", "Electrons, at the zone-boundary point k = (0.5, 0.5, −0.5): the conductivity mass is 0.38, and α uses ⟨√m⟩² = 1.5. Summed over the polar modes, α is 3.89, and with a mean phonon of 19 meV the length √(ħ/2mω) is 11.7 Å. The polaron is bound by 77.0 meV, and its mass is 1.6. With the band's anisotropy, the coupling adds to the polaron's mass, to first order, as α = 5.53 would in a round band. By direction and band, the masses run from about 0.49 to 24 or more, so one mass stands for them only roughly. The polaron's mass is unsure, since at so strong a coupling it rises steeply with any error in α, and the carrier may trap itself. The conductivity mass and the polaron's mass are unsure, since they depend on how the band is interpolated and averaged between the calculated directions. None of these numbers for the electrons counts as a value, since their band is so far from a parabola that the conductivity mass may be far too light. By another interpolation of the bands, summed over the whole zone with any other valleys, the conductivity mass is about 1.1 instead.", "Holes, at Γ: the conductivity mass is 1.8, and α uses ⟨√m⟩² = 2.7. Summed over the polar modes, α is 5.00, and with a mean phonon of 19 meV the length √(ħ/2mω) is 8.6 Å. The polaron is bound by 102 meV, and its mass is 14. With the band's anisotropy, the coupling adds to the polaron's mass, to first order, as α = 7.27 would in a round band. By direction and band, the masses run from about 0.74 to 15 or more, so one mass stands for them only roughly. The polaron's mass counts as no value, since at so strong a coupling it rises steeply with any error in α, and the carrier may trap itself.", "Each band within 0.12 eV of an edge is calculated out to 0.4 Å⁻¹ from it, and interpolated smoothly between the calculated directions. The conductivity mass is from the carriers' mean squared speed in those bands, by Boltzmann's weights. Their kT is set to two fifths of the phonons' energy, so that a parabolic band's current would be carried at that energy.", "For the coupling and the range of masses, a band is taken as a parabola in each direction, which understates α and the polaron's mass where it flattens further out. Where it doesn't reach the phonons' energy, the parabola is fitted where it comes nearest to that, and is rough. In the coupling, a split-off band counts by its Boltzmann factor at 300 K, or is left out if it's over 0.04 eV away and flat in some direction. A polaron's mass is the conductivity mass times the factor that Feynman's whole solution gives for the ellipsoid that best fits its band."]}, "run_times": {"this_property": ["r²SCAN+rVV10 finite-difference Γ-point phonons with their ground state (18 atoms, 30 k-points): 3.5 min on 16 vCPUs (AMD EPYC).", "r²SCAN DFPT permittivity and Born charges with their ground state (18 atoms, 30 k-points, further k-points of its own for the field's response): 23 s on 16 vCPUs (AMD EPYC).", "r²SCAN+rVV10 single point with band energies, 4 runs (18 atoms, 18 k-points): from 8 s (bands at 17 k-points) to 30 s (bands at 189 k-points) on 16 vCPUs (AMD EPYC), summing to 76 s.", "Together these used 82 vCPU-minutes."]}}